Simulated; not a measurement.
{"material": "amorphous In₅Se₉₅", "nominal_atomic_percent": {"In": 5.0, "Se": 95.0}, "how_its_cells_were_made": "A learned potential (a NEP) cooled 6 melts of about 99 atoms (starting temperature 1200 K) at 0.7 K/ps, under 0.3 GPa, and another, PET-MAD, annealed them. VASP, in r²SCAN+rVV10 without spin, then relaxed each glass's atoms and volume at 0 K. The melts were cooled under a load, which was chosen to bring six trial glasses near their measured densities. So fast a quench leaves more disorder than a real glass has, and the composition may really crystallise or unmix.", "cell": "Number 5 of 6. One cell's values scatter about the glass's.", "atoms_in_the_cell": {"In": 4, "Se": 94}, "structure": {"method": "A learned potential's quench, last relaxed in r²SCAN+rVV10 by our DFT code.", "cubic_cell_side_angstrom": 14.352, "positions_angstrom": {"In": [[10.95, 14.25, 12.77], [13.21, 2.49, 10.89], [0.2, 13.61, 12.16], [0.02, 2.07, 0.52]], "Se": [[5.56, 0.65, 5.07], [5.65, 8.6, 2.18], [12.31, 3.85, 5.08], [0.27, 6.36, 11.46], [7.94, 9.99, 0.03], [3.34, 3.05, 6.64], [11.27, 2.43, 12.59], [12.65, 12.18, 6.89], [1.69, 8.19, 6.27], [13.85, 8.19, 2.79], [2.29, 0.31, 9.31], [8.64, 13.66, 13.93], [6.03, 13.05, 2.08], [13.33, 14.05, 0.1], [3.89, 7.86, 9.66], [1.15, 11.39, 7.88], [0.32, 7.23, 9.32], [0.12, 5.11, 8.18], [6.18, 2.06, 13.0], [2.54, 9.08, 12.91], [11.51, 11.3, 10.14], [0.13, 13.3, 3.82], [8.22, 10.61, 12.05], [2.09, 1.43, 2.05], [5.17, 11.86, 8.02], [9.41, 12.06, 9.38], [7.55, 6.22, 12.35], [12.69, 7.37, 14.09], [3.66, 8.79, 7.4], [4.61, 0.8, 8.94], [10.78, 2.21, 1.6], [6.05, 10.31, 11.3], [1.59, 6.07, 5.2], [2.32, 0.89, 12.2], [6.36, 0.99, 2.78], [6.29, 6.91, 6.46], [1.89, 13.51, 7.18], [9.36, 14.25, 10.18], [11.18, 9.18, 7.41], [3.52, 5.0, 7.97], [12.13, 6.16, 5.43], [6.89, 10.41, 7.52], [4.68, 11.12, 4.76], [10.09, 8.27, 9.31], [12.32, 6.24, 12.05], [5.28, 12.75, 14.05], [10.02, 9.21, 0.73], [9.64, 6.13, 8.48], [9.5, 13.54, 3.47], [3.72, 5.6, 13.34], [13.52, 0.13, 9.95], [5.64, 13.28, 9.9], [9.12, 2.89, 8.07], [11.84, 7.1, 3.3], [3.93, 12.69, 3.21], [4.52, 4.44, 11.47], [7.87, 1.44, 0.16], [0.1, 6.04, 0.6], [3.0, 12.52, 14.2], [4.53, 7.81, 13.14], [9.54, 4.07, 2.55], [13.36, 9.78, 4.57], [9.48, 9.29, 5.79], [7.5, 2.74, 11.15], [2.56, 6.27, 3.07], [6.48, 2.77, 5.47], [13.53, 14.0, 6.0], [1.1, 2.41, 6.46], [4.21, 4.57, 2.88], [11.39, 11.09, 1.18], [13.2, 4.21, 1.43], [7.31, 5.72, 8.18], [7.91, 6.52, 0.32], [0.1, 3.2, 4.37], [0.87, 11.21, 4.47], [8.98, 4.35, 11.96], [7.05, 6.02, 4.39], [3.39, 3.19, 1.18], [7.62, 8.03, 3.36], [10.66, 1.25, 8.71], [7.52, 4.47, 1.44], [4.07, 8.99, 3.86], [8.8, 2.65, 5.75], [12.51, 4.26, 9.1], [1.06, 2.88, 12.52], [6.16, 8.27, 9.9], [2.63, 4.29, 10.02], [8.42, 11.36, 5.87], [2.47, 10.31, 0.55], [1.99, 10.95, 10.06], [11.07, 0.94, 3.53], [10.98, 11.72, 3.4], [11.36, 11.65, 12.45], [0.19, 11.07, 11.55]]}}, "density": {"method": "The volume that VASP's r²SCAN+rVV10 gave after the learned potential's quench.", "known_error": "It was about 4% under the measured density in 32 chalcogenide glasses and films.", "g_per_cm3": 4.43}, "thermal_conductivity": {"method": "Calculated by the harmonic theory of Allen and Feldman, in r²SCAN+rVV10 without spin, by our plane-wave PAW DFT code. That relaxed the cell's atoms again at its volume, to 0.003 eV/Å, and found its force constants by perturbation theory, at 300 eV and Γ. They were interpolated to 4×4×4 wavevectors, with the long-ranged forces of the Born charges. A mode's diffusivity sums its couplings to the others by the heat flux, and we gave that sum's delta function a Gaussian's standard deviation of 0.34 meV, which is four spacings of the lower half of the modes. The modes have Bose–Einstein statistics, and the structure is frozen at every temperature. Anharmonicity, the long free paths of sound waves, any electrons' heat and a film's interfaces are left out.", "known_error": "It usually reads low, and it failed its check on changes. For about 35 chalcogenide glasses and films at room temperature, it gave a median of about 0.75 of the measured value, and 0.6 to 1.15 for eight in ten. Most bulk selenides read about 0.7, as did Ge₂Sb₂Te₅, the best-measured film, while one laboratory's films and two Te-rich glasses mostly read high. It followed the changes among bulk Ge–Ga–Se glasses, but among like tellurides it did worse than assuming none. Other temperatures are unchecked, and many such glasses soften or crystallise below 600 K.", "at_300_k_w_per_m_k": 0.134, "along_x_y_and_z_at_300_k_w_per_m_k": [0.113, 0.143, 0.145], "by_temperature_w_per_m_k": {"100 K": 0.125, "150 K": 0.13, "200 K": 0.132, "250 K": 0.133, "300 K": 0.134, "400 K": 0.134, "500 K": 0.135, "600 K": 0.135}}, "dielectric_response": {"method": "Perturbation theory in r²SCAN+rVV10 by our DFT code, on one shifted k-point, with the ions' part from the harmonic modes at Γ. One soft mode can dominate that part in a cell.", "known_error": "These weren't checked against measurements, and defect levels in a quenched cell's gap can inflate them. In 99 chalcogenide cells the electronic constant was a median 6% above that of a method in VASP, and the static one 9%.", "electronic_dielectric_constant": 8.37, "static_dielectric_constant": 11.7, "mean_born_charges_e": {"In": 2.76, "Se": -0.12}}, "run_times": ["r²SCAN+rVV10 relaxation, perturbation theory with a field and Allen–Feldman sums in our DFT code (98 atoms): 1,090 s on 16 vCPUs (AMD EPYC)."]}